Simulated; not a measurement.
{"formula": "C17H17BrN2", "space_group": "P-1", "property": "relaxed structure and formation energy", "method": {"name": "r²SCAN+rVV10", "program": "dft", "known_error": "On molecular and organic crystals with hydrogen in our tests, none with a Hubbard U, it put 14 formation energies 0.1 eV per atom below their measured enthalpies, and made volumes 5% too small, on average. Its competing phases and elements may have used any of our builds. Put on one zero, their energies agreed within 0.13 meV per atom in nine of ten, but about one magnetic run in fifty ended in another state."}, "notes": ["The hull is built from a list of measured and predicted phases of these elements, in the same method. Most of those were relaxed by a learned potential and then loosely by DFT, which in a few left the potential's cell as it was.", "The formation energy leaves out zero-point energy, which matters with so much hydrogen.", "The cohesive energy is relative to free atoms, and not to free molecules.", "An organic compound can lie far above the hull and still keep, since its bonds change only over high barriers.", "The groups are judged by their atoms' distances, and leave out bonds to metals.", "A label such as C1 counts that element's sites, in the structure's order.", "The formation energy is relative to graphite, H₂ molecules, N₂ molecules and solid Br₂.", "Our list of phases has no other structure of this formula, so none was compared.", "In a crystal of molecules, the gap in r²SCAN+rVV10 was typically 35 to 45% narrower than by G₀W₀ in our tests."], "structure": {"cell": {"a": 6.95, "b": 9.215, "c": 11.274, "alpha": 76.17, "beta": 73.39, "gamma": 86.02}, "sites": [["C", "2i", 0.0055, 0.0031, 0.1555], ["C", "2i", 0.054, 0.3764, 0.2573], ["C", "2i", 0.0677, 0.0608, 0.6172], ["C", "2i", 0.0574, 0.9271, 0.2644], ["C", "2i", 0.0814, 0.4573, 0.3413], ["C", "2i", 0.1186, 0.4324, 0.1263], ["C", "2i", 0.1695, 0.9125, 0.8368], ["C", "2i", 0.1689, 0.5971, 0.2899], ["C", "2i", 0.212, 0.5717, 0.0748], ["C", "2i", 0.2401, 0.973, 0.6076], ["C", "2i", 0.2314, 0.6545, 0.1584], ["C", "2i", 0.2515, 0.8386, 0.2552], ["C", "2i", 0.2897, 0.9006, 0.718], ["C", "2i", 0.358, 0.3293, 0.8209], ["C", "2i", 0.3925, 0.6469, 0.4056], ["C", "2i", 0.3997, 0.3063, 0.6855], ["C", "2i", 0.4533, 0.2141, 0.9102], ["H", "2i", -0.0165, 0.2675, 0.2947], ["H", "2i", 0.0309, 0.1213, 0.5315], ["H", "2i", 0.0356, 0.4103, 0.4431], ["H", "2i", 0.0957, 0.3671, 0.0634], ["H", "2i", 0.1035, 0.9945, 0.0638], ["H", "2i", 0.2113, 0.8575, 0.9223], ["H", "2i", 0.1952, 0.3229, 0.8637], ["H", "2i", 0.2685, 0.6122, -0.0273], ["H", "2i", 0.3344, 0.9625, 0.5153], ["H", "2i", 0.2892, 0.3704, 0.6416], ["H", "2i", 0.3641, 0.9071, 0.2665], ["H", "2i", 0.3736, 0.6866, 0.4925], ["H", "2i", 0.3709, 0.1895, 0.6906], ["H", "2i", 0.3824, 0.5251, 0.4338], ["H", "2i", 0.402, 0.4423, 0.8178], ["H", "2i", 0.3963, 0.1021, 0.9225], ["H", "2i", 0.4119, 0.2399, 1.0041], ["N", "2i", 0.2188, 0.698, 0.3543], ["N", "2i", 0.3248, 0.7962, 0.1312], ["Br", "2i", 0.4732, 0.2183, 0.2915]], "relaxed_in": "r²SCAN+rVV10", "before_relaxation": {"source": "a measured one from the Crystallography Open Database", "space_group": "P-1", "cell": {"a": 6.981, "b": 9.255, "c": 11.443, "alpha": 76.15, "beta": 74.13, "gamma": 85.75}, "sites": [["C", "2i", 0.0132, 0.0005, 0.1561], ["C", "2i", 0.0598, 0.3782, 0.2628], ["C", "2i", 0.061, 0.067, 0.6253], ["C", "2i", 0.0648, 0.9218, 0.2608], ["C", "2i", 0.0909, 0.4589, 0.3422], ["C", "2i", 0.1164, 0.4314, 0.1367], ["C", "2i", 0.1551, 0.9155, 0.8362], ["C", "2i", 0.1738, 0.5965, 0.2902], ["C", "2i", 0.2027, 0.5657, 0.0864], ["C", "2i", 0.2272, 0.9829, 0.6159], ["C", "2i", 0.2285, 0.6497, 0.1635], ["C", "2i", 0.2537, 0.8346, 0.2517], ["C", "2i", 0.2718, 0.9078, 0.7222], ["C", "2i", 0.3682, 0.3325, 0.8182], ["C", "2i", 0.3986, 0.6478, 0.3977], ["C", "2i", 0.4061, 0.3168, 0.6933], ["C", "2i", 0.4635, 0.2222, 0.9086], ["H", "2i", 0.001, 0.268, 0.306], ["H", "2i", 0.029, 0.117, 0.562], ["H", "2i", 0.06, 0.426, 0.425], ["H", "2i", 0.087, 0.363, 0.087], ["H", "2i", 0.108, 0.989, 0.074], ["H", "2i", 0.19, 0.865, 0.907], ["H", "2i", 0.227, 0.326, 0.862], ["H", "2i", 0.258, 0.593, 0.007], ["H", "2i", 0.301, 0.961, 0.54], ["H", "2i", 0.305, 0.35, 0.664], ["H", "2i", 0.342, 0.897, 0.265], ["H", "2i", 0.384, 0.693, 0.467], ["H", "2i", 0.39, 0.2, 0.718], ["H", "2i", 0.394, 0.539, 0.423], ["H", "2i", 0.426, 0.455, 0.802], ["H", "2i", 0.431, 0.129, 0.915], ["H", "2i", 0.441, 0.26, 0.97], ["N", "2i", 0.2242, 0.6969, 0.3515], ["N", "2i", 0.32, 0.7901, 0.1326], ["Br", "2i", 0.4905, 0.207, 0.2878]]}}, "values": {"formation_energy_eV_per_atom": -0.011, "energy_above_hull_meV_per_atom": 213, "cohesive_energy_eV_per_atom": 4.93, "band_gap_eV": 3.37, "gap_is_direct": false, "least_direct_gap_eV": 3.45, "density_g_per_cm3": 1.63, "volume_Å3_per_atom": 9.08, "magnetic_order": "none", "covalent_groups_of_non_metals_per_formula_unit": {"C17H17BrN2": 1}, "dimensions_of_bonding": 0, "is_polar": false, "nearest_neighbours_Å": {"C–H": 1.08, "C–C": 1.38, "C–N": 1.42, "C–Br": 1.91}, "neighbours": {"C1, C2, C3, C5, C6, C7, C9 and C10": "1 H at 1.08 to 1.09 Å and 2 C at 1.38 to 1.40 Å (C–C–C 118 to 121°)", "C4": "3 C (2 at 1.39 and 1 at 1.52 Å)", "C8 and C11": "2 C at 1.38 to 1.40 Å and 1 N at 1.42 to 1.43 Å", "C12": "1 H at 1.09 Å, 2 N at 1.48 Å and 1 C at 1.52 Å", "C13": "2 C at 1.39 Å (121° apart) and 1 Br at 1.91 Å", "C14 and C16": "2 H at 1.09 to 1.10 Å (105 to 106° apart) and 2 C at 1.53 Å (C–C–C 116 to 117°)", "C15 and C17": "2 H at 1.09 to 1.10 Å (107° apart), 1 N at 1.48 Å and 1 C at 1.53 Å (N–C–C 116°)", "H1, H2, H3, H4, H5, H6, H7, H8, H9, H10, H11, H12, H13, H14, H15, H16 and H17": "1 C at 1.08 to 1.10 Å", "N1 and N2": "3 C at 1.42 to 1.48 Å", "Br": "1 C at 1.91 Å"}, "lowest_mixture_of_other_formulas": [{"formula": "C", "share_of_atoms": 0.392}, {"formula": "CH4", "space_group": "I-43m", "share_of_atoms": 0.338, "formation_energy_eV_per_atom": -0.258, "structure_is_from": "the Materials Project"}, {"formula": "NH4Br", "space_group": "P-43m", "share_of_atoms": 0.162, "formation_energy_eV_per_atom": -0.6, "structure_is_from": "the Materials Project"}, {"formula": "NH3", "space_group": "P2_13", "share_of_atoms": 0.108, "formation_energy_eV_per_atom": -0.365, "structure_is_from": "the Materials Project"}], "energy_above_that_mixture_meV_per_atom": 213}, "measured": ["The calculation began from the structure of COD 2001800 (Acta Crystallographica C, 1993, doi:10.1107/S0108270192007145)."], "notes_on_the_results": {"notes": ["DFT reaches this structure both by itself and after a learned potential has taken the relaxation's first steps. No distortion of lower symmetry was looked for, except any that an order of spins or orbitals brings, so the crystal may be unstable against one.", "The strongest bonds, judged by their lengths, form separate C₁₇H₁₇N₂Br groups, and the shortest contact between those is H–H at 2.20 Å. Between atoms other than H it is C–Br at 3.25 Å.", "No moments survive from a start with parallel spins.", "The band gap is indirect, from the zone-boundary point k = (0.5, 0, 0) to a point near k = (0.05, 0.55, 0.33). The least direct gap lies at a point near k = (0, 0.5, 0.33). Here k is in the reciprocal axes of the conventional cell."]}, "run_times": {"relaxation_and_ground_state": ["The learned potential PET-MAD, first guess at the structure, which DFT may not use (74 atoms): 71 s on 4 vCPUs (AMD EPYC).", "r²SCAN+rVV10 single point, 2 runs (74 atoms, 18 k-points, spin-polarised): 14 to 15 s each on 16 vCPUs (AMD EPYC).", "r²SCAN+rVV10 relaxation, 3 runs (74 atoms): from 20 s (12 k-points, 10 steps) to 34 s (60 k-points, 2 steps) on 16 vCPUs, summing to 84 s.", "r²SCAN+rVV10 single point with band energies, 3 runs (74 atoms, 18 k-points): from 14 s (bands at 15 k-points) to 34 s (bands at 87 k-points) on 16 vCPUs, summing to 79 s.", "Together these used 56 vCPU-minutes."]}}